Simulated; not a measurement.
{"formula": "Zn2GaO2N", "space_group": "Cmc2_1", "property": "point defect", "of": {"defect": "N vacancy"}, "method": {"name": "r²SCAN supercell at one k-point, searched from several starting structures in PBEsol, corrected for its size, and set against HSE06's band edges", "program": "VASP 6.6.1, with our DFT code for the band edges and the permittivity, and pydefect 0.10.1 for the correction", "known_error": "Seven anion vacancies' levels were 0.6 eV from measured ones on average; formation energies were 0.5 eV off for Schottky and Frenkel pairs, nearly all in halides, and a like calculation of neutral oxygen vacancies was 0.8 eV off."}, "notes": ["Charges from +3 to +1 were calculated, in a supercell of 72 atoms whose images lie 9.6 Å apart. There, at one mean-value k-point, away from Γ, VASP relaxed seven defect structures with PBEsol, and then, with r²SCAN, the best at each charge that the defect held. A relaxation stops, often at its first step in the second functional, once it is predicted to gain under 4 meV more in the first or 8 meV in the second, and that gain is counted. One that runs out of steps may have up to 50 meV left. The size correction (after Kumagai and Oba) uses a static permittivity of 9.2 to 10.6 by axis.", "The remaining notes are on the crystal's structure and ground state.", "The gap of an oxide of Zn, Cd, In or tetravalent Sn in r²SCAN is often half the real one."], "caution": "Some of these results are doubtful; see the notes after them.", "values": {"host_band_gap_eV": 2.64, "stable_charges": [3, 1], "further_charges_may_be_stable": true, "transition_levels": [{"charges": "+3/+1", "above_valence_band_eV": 0.64, "below_conduction_band_eV": 2.0}], "formation_energy_with_fermi_level_at_valence_band_top_eV": {"+3": -1.86, "+2": -1.07, "+1": -0.58}, "formation_energy_with_fermi_level_in_mid_gap_eV": 0.73, "growth_for_these_energies": {"chemical_potentials_from_elements_at_0_K_eV": {"N": -0.84}, "in_equilibrium_with": ["the phases into which the crystal would decompose, in its place", "elemental Zn", "solid ZnO from the Materials Project", "solid ZnGaON from our own calculations", "solid ZnGa₂O₄ from the Materials Project"]}, "capture_of_a_carrier": {"charge_before": 3, "captures": "electron", "zero_phonon_line_eV": 1.85, "relaxation_energy_eV": 0.94, "mean_phonon_energy_meV": 28, "huang_rhys_factor": 33.0, "classical_barrier_to_nonradiative_capture_eV": 0.22, "emission_peak_if_radiative_eV": 0.91, "emission_width_at_300_K_eV": 0.54}}, "structure": {"cell": {"a": 9.607, "b": 5.59, "c": 5.229}, "sites": [["Zn", "8b", 0.1613, 0.1707, 0], ["Ga", "4a", 0, 0.3443, 0.4941], ["O", "8b", 0.1602, 0.1729, 0.6118], ["N", "4a", 0, 0.3433, 0.1331]], "relaxed_in": "r²SCAN", "starting_structure": "a calculated one from the Alexandria database"}, "ground_state": {"method": "r²SCAN", "program": "our DFT code", "energy_above_hull_meV_per_atom": 18, "magnetic_order": "none"}, "notes_on_the_results": {"notes": ["Aligned by the mean electrostatic potential, HSE06's valence-band top lies 0.74 eV below r²SCAN's, and its conduction-band bottom 0.33 eV above r²SCAN's, whose gap is 1.57 eV with the supercell's settings. Unless it is said below, a deep level stays put while those edges move, so its depth changes by that edge's shift.", "The level (+3/+1) takes more than one electron at once (negative U), and there the charge +2 lies 0.15 eV higher.", "At a charge of +3, its 2 nearest Ga (at first 1.89 Å away) move about 0.5 Å outwards, and its 2 nearest Zn (at first 1.95 Å away) move about 0.45 Å outwards. At a charge of +1, its 2 nearest Ga (at first 1.89 Å away) move about 0.05 Å inwards, and its 2 nearest Zn (at first 1.95 Å away) move about 0.05 Å inwards.", "By these energies the crystal can't form from N₂ and O₂ at 1000 K and 1 bar (−1.03 eV for N and −1.10 eV for O), so, of the growths that its competing phases allow, the one that needs the least of those gases is taken, whether or not it is the best. These energies put the crystal 18 meV per atom above its competing phases of other formulas, which is within the functional's error, so it is taken as level with them, which narrows the chemical potentials' range or fixes them.", "At a charge of +3 the defect can capture an electron from the conduction-band bottom, which frees 1.85 eV. The atoms then move, by 5.5 amu^½ Å in mass-weighted distance, and give 0.94 eV to phonons, so the emission peaks at 0.91 eV. Of that relaxation, 0.16 eV is the correction for the cell's size, mostly for the ions' polarisation beyond it. The motion and its forces are only those within the cell. By the forces that set off that motion, the phonons' mean energy is 28 meV, and so the Huang–Rhys factor is 33. That makes the band 0.38 eV wide at half its height in the cold, and 0.54 eV at 300 K. The two states' parabolas cross 0.22 eV up, which is the classical barrier to capture without light. Any error in HSE06's gap passes into these energies. This capture is at the level (+3/+2), 0.79 eV above the valence-band top and 1.85 eV below the conduction-band bottom. That isn't among the levels above, since the state at a charge of +2 misses being stable by 0.15 eV where it comes nearest. In that state, with one unpaired electron, its 2 nearest Ga (at first 1.89 Å away) move about 0.15 Å outwards, and its 2 nearest Zn (at first 1.95 Å away) move about 0.2 Å outwards. Stiff modes rule the phonons' mean energy, so the Huang–Rhys factor is a lower bound. In our tests in GaN, this method's emission peaks were 0.15 to 0.9 eV too low.", "No run was made at a negative charge, since the search stops where PBEsol shows no level of the defect's own for more electrons, so such a state isn't ruled out. No search was made for a distortion that traps its electron on the host's atoms, and one so light is taken to stay free.", "With the Fermi level at the valence-band top, O on N's site and a distant vacancy of O together cost 2.0 eV less, so there this vacancy may turn into such a pair. No charge more negative than +1 was calculated. The defect may rearrange again to take more carriers, so which of those are stable isn't known.", "These numbers aren't settled, and are only for information. With the Fermi level at the valence-band top, the formation energy came out at 2.02 eV at a charge of 0. Counted from the valence-band top, the runs put the level (+1/0) at 2.61 eV.", "With the Fermi level less than 0.62 eV above the valence-band top its energy is below zero, so it would form until it had pushed the Fermi level back.", "The level (+3/+1) lies inside r²SCAN's own valence band, and would leave the gap if it moved with that edge to HSE06's. HSE06 often makes so wide a gap too narrow, by a few tenths of an eV or, in the widest, by over 2 eV, so levels may lie further from one edge or both than is given, and one just inside the true gap may be missed. The edges' error also passes into the formation energies of charged states, and of those with a shallow or localised carrier."]}, "run_times": {"this_property": ["Our DFT code, r²SCAN single point (12 atoms, 72 k-points): 18 s on 4 vCPUs (AMD EPYC 7R43).", "Our DFT code, HSE06 single point (12 atoms, 64 k-points): 21 s on 16 vCPUs (AMD EPYC).", "Our DFT code, r²SCAN single point with band energies (12 atoms, 126 k-points, bands at 4 k-points): 10 s on 4 vCPUs (Intel Xeon Platinum 8375C).", "Our DFT code, r²SCAN DFPT Γ-point phonons, permittivity and Born charges with their ground state (12 atoms, 5×5×5 k-mesh, further k-points of its own for the field's response): 4.1 min on 4 vCPUs (Intel Xeon Platinum 8488C).", "pydefect, finite-size charge corrections, 12 runs: 2 to 3 s each on 4 vCPUs (AMD EPYC), summing to 31 s.", "Its runs, timed or not, include those on the perfect crystal, and any on an element, but not those behind its hull of competing phases."]}}